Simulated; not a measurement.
{"formula": "Ca2Ir4SnGe3", "space_group": "P-4m2", "property": "orbital make-up of the electronic states", "method": {"name": "r²SCAN, with Löwdin's projections of the states", "program": "our DFT code", "known_error": "In our tests on 61 crystals, our DFT code and VASP agreed within 0.05 eV on a centre and 1 point on a share nine times in ten, but another choice of orbitals often changes a share by 10 to 60% of itself, and typically moves a centre by 0.1 eV, or by 0.3 for an early metal's d and 0.7 for a metal's p."}, "notes": ["Our DFT code projects the states on free atoms' orbitals, made orthogonal by Löwdin's method, and our own script averages over energy, so counts and shares are approximate.", "A shell's centre is the mean energy of the middle 80% of its filled states, over all its element's atoms, and its marks are the means around their 10% and 90% points. Its count includes its share of the bonds, so a formally empty shell has one too.", "Energies are from the Fermi level, and states are counted down to −12 eV, or −17 for Sn 5s, Sn 5p, Ge 4s and Ge 4p. A shell may have gaps between its marks, so its centre is a mean and needn't be a level. Weight in a distant band can pull a mark far out, and the centre too.", "Densities of states are of both spins, and are converged to about 5%, except beside narrow peaks and in dips. Those at the Fermi level are averaged over about 0.1 eV, so beside a steep edge they take in its tail.", "The rest of the states lies in shells that aren't named, such as most elements' outer s, or in no orbital, as between the atoms. Most metals' empty p shells aren't projected on, so their neighbours' counts and shares take in part of that weight.", "The empty d shell of Ca is projected on for the shares, and not for the counts.", "The d shell of Ca is wide enough to take in part of the neighbours' states, so its weight at the Fermi level can be too high.", "These states are calculated without spin–orbit coupling, which would split Ir 5d and Sn 5p."], "structure": {"cell": {"a": 4.227, "c": 10.482}, "sites": [["Ca", "2g", 0, 0.5, 0.2386], ["Ir", "1a", 0, 0, 0], ["Ir", "1b", 0.5, 0.5, 0], ["Ir", "2g", 0, 0.5, 0.6417], ["Sn", "1c", 0.5, 0.5, 0.5], ["Ge", "1d", 0, 0, 0.5], ["Ge", "2g", 0, 0.5, 0.8756]], "relaxed_in": "r²SCAN", "starting_structure": "a calculated one from the Alexandria database"}, "values": {"filled_shells": {"Ir 5d": {"electrons_per_atom": 8.3, "centre_eV": -2.98, "lower_mark_eV": -5.3, "upper_mark_eV": -1.3}, "Sn 5s": {"electrons_per_atom": 1.4, "centre_eV": -8.32, "lower_mark_eV": -11.2, "upper_mark_eV": -3.0}, "Sn 5p": {"electrons_per_atom": 2.7, "centre_eV": -4.19, "lower_mark_eV": -8.6, "upper_mark_eV": -0.8}, "Ge 4s": {"electrons_per_atom": 1.5, "centre_eV": -9.55, "lower_mark_eV": -11.1, "upper_mark_eV": -3.9}, "Ge 4p": {"electrons_per_atom": 2.9, "centre_eV": -4.16, "lower_mark_eV": -6.5, "upper_mark_eV": -1.1}}, "states_at_the_fermi_level_per_eV_per_atom": 0.4, "mean_states_per_eV_per_atom_in_ranges_from_the_fermi_level": {"−1.5 to 0 eV": 0.43, "−0.3 to 0 eV": 0.39, "0 to 0.3 eV": 0.5, "0 to 1.5 eV": 0.46}, "shares_at_the_fermi_level_percent": {"Ir 5d": 39, "Ge 4p": 22, "Ca 3d": 15, "Sn 5p": 10, "Ge 4s": 3, "Sn 5s": 1, "the rest": 10}, "states_at_the_fermi_level_per_eV_per_atom_of_its_element": {"Ca 3d": 0.3, "Ir 5d": 0.39, "Sn 5s": 0.047, "Sn 5p": 0.38, "Ge 4s": 0.045, "Ge 4p": 0.29}}, "ground_state": {"method": "r²SCAN", "program": "our DFT code", "energy_above_hull_meV_per_atom": 47, "magnetic_order": "none"}, "notes_on_the_results": {"notes": ["Within 1.5 eV of the Fermi level the density of states, per eV and atom and averaged over about 0.1 eV, is highest (0.70) at the lower end of that range. Within 1.5 eV of the Fermi level it is lowest (0.31) at +0.75 eV."]}, "run_times": {"this_property": ["Our DFT code, r²SCAN single point with density of states, 2 runs (10 atoms, 324 k-points, 1,792-point k-mesh for the density of states): 36 to 38 s each on 16 vCPUs (AMD EPYC).", "Of these, the runs added for the analysis of the shells (methods run: r²SCAN) used 9.6 vCPU-minutes.", "Of these, the runs added for the analysis of the Fermi level (methods run: r²SCAN) used 10 vCPU-minutes.", "A calculation may also rest on runs that weren't added for it."]}}